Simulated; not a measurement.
{"formula": "Fr2SiF6", "space_group": "Fm-3m", "property": "spin–orbit splittings at the band edges", "method": {"name": "r²SCAN with spin–orbit coupling", "program": "dft", "known_error": "In our tests on 11 semiconductors with no atom heavier than tellurium, r²SCAN's split-off energies were typically 5% under the measured ones (in Carrier and Wei, arXiv:cond-mat/0403409), while its gaps are usually too narrow, and its spin splittings have had only one test against measurement (Sakano et al., arXiv:1205.3005)."}, "notes": ["The bands, and so the gap, were made self-consistent with spin–orbit coupling, with no atom moved.", "The crystal has an inversion, which with time reversal keeps every level twofold, so no band's spins are split.", "Coordinates of k are in the reciprocal axes of the conventional cell.", "The remaining notes are on the crystal's structure and ground state.", "Nearly all the compounds of Fr from which the hull is built are copies of like elements' compounds, so a missing competing phase is likelier than usual.", "The gap of a halide in r²SCAN is typically 25 to 35% too narrow, by our tests."], "structure": {"cell": {"a": 9.085}, "sites": [["Fr", "8c", 0.25, 0.25, 0.25], ["Si", "4a", 0, 0, 0], ["F", "24e", 0.1871, 0, 0]], "relaxed_in": "r²SCAN", "starting_structure": "a guess, made by putting other elements into another crystal's structure, with its cell estimated from like compounds, by learned potentials and a fit to DFT's volumes"}, "values": {"r²SCAN_gap_without_the_coupling_eV": 7.5, "r²SCAN_gap_with_the_coupling_eV": 7.43, "valence_top_at": "near k = (0.31, 0.31, 0.31)", "conduction_bottom_at": "Γ", "valence_spin_splitting_meV": 0, "valence_spin_splitting_coefficient_α_eV_Å": 0, "conduction_spin_splitting_meV": 0, "conduction_spin_splitting_coefficient_α_eV_Å": 0}, "ground_state": {"method": "r²SCAN", "program": "dft", "energy_above_hull_meV_per_atom": 0, "magnetic_order": "none"}, "notes_on_the_results": {"notes": ["Without the coupling, neither edge is a threefold level that lies clear of the other bands, so no split-off energy is given."]}, "run_times": {"this_property": ["r²SCAN+SOC single point with band energies (9 atoms, 4×4×4 k-mesh, with a search for the band edges over many further k-points): 44 s on 16 vCPUs (Intel Xeon)."]}}